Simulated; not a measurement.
{"material": "amorphous Ta₄₄Hf₃₂Y₂₄ oxide", "nominal_atomic_percent": {"Hf": 10.32, "O": 67.74, "Ta": 14.19, "Y": 7.74}, "how_its_cells_were_made": "The learned potential PET-MAD-S 1.6 cooled 6 melts of about 100 atoms (starting temperature 4300 to 4500 K) at 95 to 99 K/ps, with its pressure corrected to DFT's, to 45% of their starting temperature, and then to 300 K in a few ps. VASP, in r²SCAN+rVV10 without spin, then relaxed each glass's atoms and volume at 0 K. Springs kept the hot anions from pairing. So fast a quench leaves more disorder than a real glass has, and the composition may really crystallise or unmix.", "cell": "Number 5 of 6. One cell's values scatter about the glass's.", "atoms_in_the_cell": {"Hf": 11, "O": 69, "Ta": 14, "Y": 8}, "structure": {"method": "A learned potential's quench, last relaxed in r²SCAN+rVV10 by our DFT code.", "cubic_cell_side_angstrom": 10.859, "positions_angstrom": {"Hf": [[2.45, 3.09, 1.06], [4.58, 8.65, 10.38], [0.65, 9.67, 2.09], [10.28, 5.22, 10.63], [8.16, 3.12, 9.36], [9.86, 2.04, 1.25], [0.92, 6.9, 4.16], [0.0, 4.81, 7.18], [5.23, 1.11, 5.75], [9.58, 0.16, 8.73], [8.4, 8.46, 0.37]], "O": [[8.14, 3.57, 5.11], [1.64, 5.55, 10.84], [1.84, 4.35, 8.14], [3.61, 3.73, 10.27], [10.2, 5.49, 1.94], [8.82, 1.92, 7.86], [7.39, 8.77, 5.65], [3.8, 8.7, 1.4], [8.28, 9.46, 9.24], [2.73, 1.31, 9.46], [0.03, 0.7, 2.28], [8.78, 3.77, 0.34], [0.02, 4.65, 4.72], [4.82, 10.61, 0.04], [9.95, 8.15, 6.59], [7.58, 7.28, 7.68], [5.45, 1.19, 2.34], [3.13, 1.34, 1.31], [10.82, 6.42, 8.74], [9.83, 1.25, 4.95], [10.85, 2.91, 6.49], [6.3, 7.68, 0.35], [4.44, 5.51, 7.98], [9.31, 1.25, 10.33], [4.85, 2.92, 4.71], [8.64, 9.93, 3.23], [6.78, 6.2, 5.16], [8.72, 6.54, 10.48], [7.48, 4.78, 2.72], [4.04, 5.34, 5.44], [7.97, 1.75, 2.1], [2.44, 7.08, 8.28], [8.58, 10.56, 7.0], [1.27, 7.66, 2.34], [7.07, 4.44, 8.36], [10.01, 4.09, 8.95], [5.89, 10.69, 7.45], [2.6, 10.25, 3.09], [4.03, 1.81, 7.18], [5.1, 6.7, 2.84], [8.0, 7.49, 2.2], [5.61, 9.76, 3.02], [0.55, 9.14, 4.26], [2.18, 3.36, 5.47], [10.15, 9.03, 0.85], [6.53, 2.31, 6.83], [6.19, 5.08, 0.43], [2.28, 5.58, 3.53], [0.59, 0.68, 8.28], [7.4, 10.18, 0.9], [0.21, 9.27, 9.06], [7.11, 0.81, 4.82], [1.72, 10.18, 0.43], [0.53, 3.19, 0.55], [5.85, 8.49, 8.89], [9.58, 6.71, 4.33], [3.94, 4.06, 2.18], [1.18, 6.48, 6.26], [2.87, 7.83, 4.84], [10.01, 3.1, 3.12], [4.14, 10.3, 5.27], [1.86, 2.92, 3.15], [1.71, 9.25, 6.75], [4.79, 7.87, 6.6], [9.04, 5.39, 6.68], [4.01, 6.65, 10.41], [6.48, 2.28, 10.2], [1.54, 0.86, 5.3], [3.26, 9.47, 9.02]], "Ta": [[1.83, 10.51, 9.5], [7.11, 9.24, 7.65], [4.12, 10.67, 1.86], [7.22, 0.03, 2.57], [8.33, 6.9, 5.94], [2.27, 9.98, 5.06], [2.98, 5.28, 9.42], [9.32, 4.89, 3.4], [0.58, 7.91, 7.78], [6.61, 6.34, 1.81], [8.26, 1.95, 5.94], [0.46, 2.6, 4.57], [3.34, 4.0, 4.09], [3.36, 6.77, 6.58]], "Y": [[6.43, 6.24, 9.36], [9.49, 9.9, 5.11], [6.32, 3.08, 1.4], [5.39, 8.18, 4.51], [3.05, 6.62, 1.68], [5.99, 4.39, 6.35], [4.96, 1.18, 9.11], [1.95, 2.21, 7.46]]}}, "density": {"method": "The volume that VASP's r²SCAN+rVV10 gave after the learned potential's quench.", "known_error": "It was 4% from the measured density (root mean square) in 45 oxide glasses and dense films.", "g_per_cm3": 8.19}, "thermal_conductivity": {"method": "Calculated by the harmonic theory of Allen and Feldman, in r²SCAN+rVV10 without spin, by our plane-wave PAW DFT code. That relaxed the cell's atoms again at its volume, to 0.003 eV/Å, and found its force constants by perturbation theory, at 500 eV and Γ. They were interpolated to 4×4×4 wavevectors, with the long-ranged forces of the Born charges. A mode's diffusivity sums its couplings to the others by the heat flux, and we gave that sum's delta function a Gaussian's standard deviation of 1.1 meV, which is four spacings of the lower half of the modes. The modes have Bose–Einstein statistics, and the structure is frozen at every temperature. Anharmonicity, the long free paths of sound waves, any electrons' heat and a film's interfaces are left out.", "known_error": "It usually reads low, and it failed its check on films. For about 55 bulk oxide glasses at room temperature, it gave a median 0.8 of the measured value, and 0.65 to 1.1 for eight in ten. About a quarter of those were measured as diffusivities, which we multiplied by our own heat capacities. For 19 oxide and nitride films the median was 0.8 too, but that range was 0.5 to 1.6, and it predicted the changes between one laboratory's films no better than assuming none. In–Zn and In–Ga–Zn oxides read 0.45 to 0.75, and no oxide of Hf or Zr could be checked. Other temperatures are nearly unchecked, and the cold values can be much lower still, as Si₃N₄'s was at 100 K.", "at_300_k_w_per_m_k": 0.815, "along_x_y_and_z_at_300_k_w_per_m_k": [0.788, 0.841, 0.815], "by_temperature_w_per_m_k": {"100 K": 0.415, "150 K": 0.565, "200 K": 0.676, "250 K": 0.757, "300 K": 0.815, "400 K": 0.888, "500 K": 0.929, "600 K": 0.954}}, "dielectric_response": {"method": "Perturbation theory in r²SCAN+rVV10 by our DFT code, on a shifted 2×2×2 mesh, with the ions' part from the harmonic modes at Γ. One soft mode can dominate that part in a cell.", "known_error": "These weren't themselves checked against measurements. In 356 oxide cells both constants were a median 2% above those of a method in VASP, whose static constant erred by about 25% against measured oxides. That one was 1.6 to 1.8 times too high for five of nine films with much La or Zr, and only 0.4 to 0.6 of the four highest measured constants, those of Nb₂O₅, SrTa₂O₆, LaLuO₃ and a bismuth borate.", "electronic_dielectric_constant": 4.44, "static_dielectric_constant": 24.2, "mean_born_charges_e": {"Hf": 5.25, "O": -2.49, "Ta": 5.84, "Y": 4.04}}, "run_times": ["r²SCAN+rVV10 relaxation, perturbation theory with a field and Allen–Feldman sums in our DFT code (102 atoms): 709 s on 16 vCPUs (AMD EPYC)."]}